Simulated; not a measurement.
{"formula": "Y3Cu8In", "space_group": "R3m", "property": "electric field gradients and quadrupole couplings", "method": {"name": "r²SCAN", "program": "dft", "known_error": "In our tests on 74 crystals, 83 quadrupole couplings of various elements lay typically 10% from the measured ones, and within 25% four times in five, though small ones can be far off."}, "notes": ["The gradients are for atoms at rest. Vzz is the tensor's principal value of largest size. A coupling is the size of eQVzz/h, for the isotope's tabulated quadrupole moment Q (Stone, IAEA, INDC(NDS)-0833, 2021). A site's number counts its element's sites in the structure's order.", "Spin–orbit coupling is left out, which can move the gradients at and beside In. In our tests it moved some heavy elements' by next to nothing, and Bi's in Bi₂Se₃ by over half."], "caution": "Some of these results are doubtful; see the notes after them.", "values": {"sites": {"Y1": {"Vzz_1e21_V_per_m2": 2.53, "asymmetry": 0.0}, "Y2": {"Vzz_1e21_V_per_m2": -1.62, "asymmetry": 0.0}, "Y3": {"Vzz_1e21_V_per_m2": -1.82, "asymmetry": 0.0}, "Cu1": {"Vzz_1e21_V_per_m2": -4.31, "asymmetry": 0.0, "Vzz_axis": "along c", "isotope": "63Cu", "quadrupole_coupling_size_MHz": 22.9, "highest_NQR_line_MHz": 11.5}, "Cu2": {"Vzz_1e21_V_per_m2": -3.09, "asymmetry": 0.0, "Vzz_axis": "along c", "isotope": "63Cu", "quadrupole_coupling_size_MHz": 16.4, "highest_NQR_line_MHz": 8.21}, "Cu3": {"Vzz_1e21_V_per_m2": -2.8, "asymmetry": 0.12, "Vzz_axis": "at 36° to its shortest bond (to Cu)", "isotope": "63Cu", "quadrupole_coupling_size_MHz": 14.9, "highest_NQR_line_MHz": 7.46}, "Cu4": {"Vzz_1e21_V_per_m2": -4.22, "asymmetry": 0.34, "Vzz_axis": "at 33° to its shortest bond (to Cu)", "isotope": "63Cu", "quadrupole_coupling_size_MHz": 22.4, "highest_NQR_line_MHz": 11.4}, "In": {"Vzz_1e21_V_per_m2": null}}}, "structure": {"cell": {"a": 5.145, "c": 25.438}, "sites": [["Y", "3a", 0, 0, 0], ["Y", "3a", 0, 0, 0.1256], ["Y", "3a", 0, 0, 0.5088], ["Cu", "3a", 0, 0, 0.3156], ["Cu", "3a", 0, 0, 0.817], ["Cu", "9b", 0.1668, 0.8332, 0.3995], ["Cu", "9b", 0.1695, 0.8305, 0.8995], ["In", "3a", 0, 0, 0.6321]], "relaxed_in": "r²SCAN", "starting_structure": "a calculated one from the Alexandria database"}, "ground_state": {"method": "r²SCAN", "program": "dft", "energy_above_hull_meV_per_atom": 85, "magnetic_order": "none"}, "notes_on_the_results": {"notes": ["In 10²¹ V/m², Vzz comes out as −0.18 (asymmetry 0.00) at In. That isn't given as a value, since it changes much with the k-points.", "By Löwdin's projections, Cu1's d orbitals hold 9.75 electrons, and dxy + dx²−y² − (dxz + dyz)/2 − dz² is −0.03, with z along the axis of Vzz; Cu2's d orbitals hold 9.71 electrons, and dxy + dx²−y² − (dxz + dyz)/2 − dz² is −0.02, with z along the axis of Vzz; Cu4's d orbitals hold 9.74 electrons, and dxy + dx²−y² − (dxz + dyz)/2 − dz² is −0.02, with z along the axis of Vzz. These counts move charge from anions to cations, so they compare only between sites with like neighbours, and to about 0.03 electron. A positive imbalance makes Vzz more positive, but uneven p orbitals, which aren't counted, often outweigh it.", "At Y1, Y2 and Y3, a coarser mesh of k-points may change the gradient by up to a quarter, or by 0.04 × 10²¹ V/m² where it is small."]}, "run_times": {"this_property": ["r²SCAN single point with electric field gradients (12 atoms, 1,323 k-points): 24 s on 16 vCPUs (AMD EPYC).", "r²SCAN single point with electric field gradients (12 atoms, 500 k-points): 71 s on 4 vCPUs (Intel Xeon).", "r²SCAN single point (12 atoms, 500 k-points): 79 s on 4 vCPUs (Intel Xeon).", "Together these used 16 vCPU-minutes."]}}